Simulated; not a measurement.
{"formula": "Ba3MgTa2O9", "space_group": "P-3m1", "property": "surface energy and band edges", "of": {"face": "(1 0 -1 0)", "terminations": ["half a plane of BaMgO, with 2 O at 0.86 Å beneath it as cut", "half a plane of BaMgO, with 2 O at 0.86 Å beneath it as cut"]}, "method": {"name": "r²SCAN on a slab, with HSE06 for the band edges that are marked so", "program": "dft", "known_error": "In our tests on ten faces, ionisation energies were on average 0.4 eV off in HSE06 and 0.8 in r²SCAN, and up to 1.1 and 1.7 too low (MgO), and seven faces' affinities 0.3 and 0.4 eV off on average, and up to 0.9 and 1.2; the surface energy is untested."}, "notes": ["The band edges are the crystal's own, and leave out the face's states in the gap, which either side may hold.", "The cut leaves half of one plane on each side, and a face that ends in a whole plane can have very different values.", "The cut breaks 26.8 Ba–O (2.88 to 2.91 Å), 7.3 Mg–O (2.12 Å) and 2.4 Ta–O (2.09 Å) bonds per nm², for the two new faces together.", "The slab's two sides end in the same planes, but their atoms may lie differently, so its energy and stress are their means, and any pair of numbers has one for each.", "The slab is bare and stoichiometric. A learned potential (PET-OMat) chose its cut and starting positions, from which r²SCAN relaxed it, with its middle held. A reconstruction may have been missed.", "The values leave out spin–orbit coupling.", "The remaining notes are on the crystal's structure and ground state.", "In a wide-gap oxide of Ti, V, Nb, Ta, Mo or W, the gap in r²SCAN is typically 0 to 15% below the measured edge of absorption, by our tests."], "caution": "Some of these results are doubtful; see the notes after them.", "values": {"mean_surface_energy_J_per_m2": 1.26, "ionisation_energy_eV": [4.94, 4.94], "electron_affinity_eV": [1.05, 1.05], "ionisation_energy_hse06_eV": [5.65, 5.65], "electron_affinity_hse06_eV": [0.77, 0.77], "filled_surface_states_above_valence_top_eV": 0.19, "mean_tensile_surface_stress_averaged_over_directions_N_per_m": -0.1, "outer_atoms_move_out_from_slab_middle_A": [{"Ba": -0.06, "Mg": -0.48, "O": -0.29}, {"Mg": -0.48, "O": -0.29, "Ba": -0.06}]}, "structure": {"cell": {"a": 5.781, "c": 7.103}, "sites": [["Ba", "1a", 0, 0, 0], ["Ba", "2d", "1/3", "2/3", 0.3363], ["Mg", "1b", 0, 0, 0.5], ["Ta", "2d", "1/3", "2/3", 0.823], ["O", "3e", 0.5, 0, 0], ["O", "6i", 0.1719, 0.8281, 0.6752]], "relaxed_in": "r²SCAN", "starting_structure": "a measured one from the Crystallography Open Database", "slab": {"atoms": 120, "thickness_A": 20.0, "surface_cell": {"a": 7.1, "b": 11.56, "gamma": 90.0}}}, "ground_state": {"method": "r²SCAN", "program": "dft", "energy_above_hull_meV_per_atom": 0, "magnetic_order": "none"}, "notes_on_the_results": {"notes": ["Relaxing moves O atoms by up to 2.4 Å, so the values are of a face that has rearranged, and may no longer end as it was cut."]}, "run_times": {"this_property": ["The learned potential PET-OMat, first guess at the structure, which DFT may not use (15 atoms): 10 s on 4 vCPUs (Intel Xeon).", "The learned potential PET-OMat, screening and relaxations of candidate slabs, 3 runs (at most 128 atoms): from 54 s (1 face) to 6.6 min (12 faces) on 16 vCPUs, summing to 9.4 min.", "r²SCAN relaxation in a fixed cell, 2 runs (60 atoms, 6 k-points, cell with vacuum): 2.4 min (6 steps) and 2.6 min (5 steps) on 4 vCPUs (Intel Xeon).", "r²SCAN relaxation in a fixed cell (90 atoms, 6 k-points, cell with vacuum, 7 steps): 6 s on one H100 GPU.", "r²SCAN single point, 4 runs: from 13 s (30 atoms, 32 k-points) to 6.2 min (60 atoms, 8 k-points, cell with vacuum) on 4 vCPUs, summing to 7.9 min.", "r²SCAN single point (30 atoms, 30 k-points): 10 s on 16 vCPUs (Intel Xeon).", "r²SCAN single point (90 atoms, 6 k-points, cell with vacuum): 4 s on one H100 GPU.", "r²SCAN relaxation in a fixed cell, 3 runs (6 k-points, cell with vacuum): from 82 s (90 atoms, 6 steps) to 2.9 min (120 atoms, 8 steps) on 16 vCPUs (Intel Xeon), summing to 6.4 min.", "r²SCAN single point, 6 runs (cell with vacuum): from 23 s (60 atoms, 6 k-points) to 2.3 min (120 atoms, 6 k-points) on 16 vCPUs, summing to 5.8 min.", "r²SCAN single point (60 atoms, 3 k-points, cell with vacuum): 75 s on 4 vCPUs (Intel Xeon).", "r²SCAN single point with band energies, 3 runs (cell with vacuum): from 3.0 min (90 atoms, 8 k-points, bands at 18 k-points) to 5.3 min (120 atoms, 6 k-points, bands at 17 k-points) on 16 vCPUs (Intel Xeon), summing to 11 min.", "r²SCAN single point with band energies (15 atoms, 36 k-points, bands at 1 k-point): 11 s on 4 vCPUs (Intel Xeon).", "HSE06 single point with band energies (15 atoms, 36 k-points, bands at 1 k-point): 29 s on 16 vCPUs (Intel Xeon).", "HSE06 single point, 3 runs (cell with vacuum): from 1.8 min (60 atoms, 6 k-points) to 4.5 min (90 atoms, 4 k-points) on 16 vCPUs (Intel Xeon), summing to 8.4 min.", "Together these used 12 vCPU-hours and 11 s of an H100.", "These runs were for 3 cuts of its faces together."]}}